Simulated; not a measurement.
{"formula": "Zn2VO3(PO4)", "space_group": "Cm", "property": "relaxed structure and formation energy", "method": {"name": "r²SCAN", "program": "dft", "known_error": "On oxides and halides in our tests, it missed measured formation enthalpies by 0.07 eV per atom and volumes by 1% on average. Its competing phases and elements may have used any of our builds. Put on one zero, their energies agreed within 0.13 meV per atom in nine of ten, but about one magnetic run in fifty ended in another state."}, "notes": ["A learned potential took the relaxation's first steps, and DFT finished it. No distortion of lower symmetry was looked for, except any that an order of spins or orbitals brings, so the crystal may be unstable against one.", "The hull is built from a list of measured and predicted phases of these elements, in the same method. Most of those were relaxed by a learned potential and then loosely by DFT, which in a few left the potential's cell as it was.", "In our tests the cohesive energies of 22 transition metals missed by 0.4 eV per atom on average, and a compound carries its elements' errors in proportion.", "A label such as O1 counts that element's sites, in the structure's order.", "The formation energy is relative to hcp Zn, bcc V, black P (measured enthalpies usually start from red P or else from white P, which lies higher) and O₂ molecules.", "Our list of phases has no other structure of this formula, so none was compared.", "In our tests on thirteen oxides of pentavalent V, the gap in r²SCAN was from 13% narrower than the measured one to 30% wider, and more often wider."], "values": {"formation_energy_eV_per_atom": -2.21, "energy_above_hull_meV_per_atom": 6, "cohesive_energy_eV_per_atom": 5.02, "band_gap_eV": 2.65, "gap_is_direct": false, "least_direct_gap_eV": 2.76, "density_g_per_cm3": 4.33, "volume_Å3_per_atom": 11.32, "magnetic_order": "none", "dimensions_of_bonding": 3, "is_polar": true, "nearest_neighbours_Å": {"P–O": 1.53, "V–O": 1.7, "Zn–O": 1.97}, "neighbours": {"Zn": "6 O at 1.97 to 2.34 Å", "V": "5 O (4 at 1.70 to 1.79 and 1 at 2.34 Å)", "P": "4 O (2 at 1.53 and 2 at 1.55 Å)", "O1 and O5": "1 V at 1.70 to 1.71 Å and 2 Zn at 1.97 to 2.18 Å", "O2": "1 P at 1.55 Å and 1 V at 1.79 Å (P–O–V 166°)", "O3": "1 P at 1.55 Å, 2 Zn at 2.20 Å and 1 V at 2.34 Å", "O4": "1 P at 1.53 Å and 2 Zn at 2.04 and 2.34 Å"}, "shortest_distances_of_other_pairs_Å": {"Zn–Zn": 3.2, "Zn–V": 3.27}, "lowest_mixture_of_other_formulas": [{"formula": "Zn3(PO4)2", "space_group": "C2/c", "share_of_atoms": 0.473, "formation_energy_eV_per_atom": -2.133, "structure_is_from": "the Materials Project"}, {"formula": "Zn2V2O7", "space_group": "C2/c", "share_of_atoms": 0.4, "formation_energy_eV_per_atom": -2.244, "structure_is_from": "the Materials Project"}, {"formula": "VO(PO4)", "space_group": "P4/n", "share_of_atoms": 0.127, "formation_energy_eV_per_atom": -2.433, "structure_is_from": "the Materials Project"}], "energy_above_that_mixture_meV_per_atom": 6}, "structure": {"cell": {"a": 6.43, "b": 8.359, "c": 4.78, "beta": 104.33}, "sites": [["Zn", "4b", 0, 0.1913, 0], ["V", "2a", 0.2612, 0, 0.596], ["P", "2a", 0.7231, 0, 0.4063], ["O", "2a", 0.1135, 0, 0.2444], ["O", "2a", 0.5249, 0, 0.5378], ["O", "2a", 0.9164, 0, 0.6752], ["O", "4b", 0.221, 0.3487, 0.2261], ["O", "4b", 0.2645, 0.1706, 0.7902]], "relaxed_in": "r²SCAN", "before_relaxation": {"source": "a calculated one from the Open Quantum Materials Database", "space_group": "Cm", "cell": {"a": 6.414, "b": 8.483, "c": 4.737, "beta": 103.25}, "sites": [["Zn", "4b", 0, 0.1938, 0], ["V", "2a", 0.254, 0, 0.5933], ["P", "2a", 0.7244, 0, 0.4026], ["O", "2a", 0.1185, 0, 0.2329], ["O", "2a", 0.5277, 0, 0.5411], ["O", "2a", 0.9212, 0, 0.6699], ["O", "4b", 0.2251, 0.3494, 0.2214], ["O", "4b", 0.2631, 0.1732, 0.7858]]}}, "notes_on_the_results": {"notes": ["Through its 6 O, Zn shares edges with 3 Zn and 1 V, and corners with 2 V and 3 P. Through its 5 O, V shares edges with 2 Zn, and corners with 4 Zn and 2 P. Through its 4 O, P shares corners with 6 Zn and 2 V.", "No moments survive from a start with parallel spins.", "The band gap is indirect, from the zone-boundary point k = (0, 0, 0.5) to Γ. The least direct gap lies at the zone-boundary point k = (0, 0, 0.5). Here k is in the reciprocal axes of the conventional cell."]}, "run_times": {"relaxation_and_ground_state": ["The learned potential PET-OMat, first guess at the structure, which DFT may not use (11 atoms): 11 s on 4 vCPUs (AMD EPYC).", "r²SCAN single point, 2 runs (11 atoms): 21 s (80 k-points, spin-polarised) and 21 s (324 k-points) on 4 vCPUs (AMD EPYC).", "r²SCAN relaxation (11 atoms, 80 k-points, 8 steps): 23 s on 4 vCPUs (AMD EPYC).", "r²SCAN single point with band energies, 3 runs (11 atoms, 80 k-points): from 12 s (bands at 11 k-points) to 24 s (bands at 146 k-points) on 4 vCPUs (AMD EPYC), summing to 49 s.", "Together these used 8.3 vCPU-minutes."]}}